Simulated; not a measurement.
{"formula": "Ba2HfTiO6", "space_group": "Fm-3m", "property": "elastic stiffness", "method": {"name": "r²SCAN, from the stresses under strains of about 1% with the atoms relaxed, at 0 K", "program": "dft", "known_error": "In our tests of r²SCAN on semiconductors and insulators without moments, the bulk modulus was typically 6% from the measured one (167 crystals), and the shear modulus 4%, mostly too high (57)."}, "notes": ["The constants are the independent ones, in Voigt's notation.", "The first three moduli are a polycrystal's, as Hill's means of Reuss's and Voigt's bounds, and they give the sound speeds and the Debye temperature. The hydrostatic bulk modulus is a single crystal's, in the limit of zero pressure. The minimum conductivity is Cahill's estimate of what vibrations alone would carry in the same solid fully disordered, at high temperature, and isn't the crystal's.", "An elastically stable crystal can still have unstable vibrations.", "The values leave out spin–orbit coupling.", "The remaining notes are on the crystal's structure and ground state.", "The gap in r²SCAN is typically 20 to 30% too narrow, by our tests."], "values": {"bulk_modulus_GPa": 176, "shear_modulus_GPa": 112, "young_modulus_GPa": 277, "poisson_ratio": 0.24, "elastically_stable": true, "elastic_constants_GPa": {"C11": 323, "C12": 103, "C44": 113}, "density_g_per_cm3": 7.29, "hydrostatic_bulk_modulus_GPa": 176, "bulk_modulus_bounds_GPa": [176, 176], "shear_modulus_bounds_GPa": [112, 112], "universal_anisotropy_index": 0.0, "bulk_over_shear_modulus": 1.58, "young_moduli_along_x_y_z_GPa": [273, 273, 273], "linear_compressibilities_along_x_y_z_per_TPa": [1.89, 1.89, 1.89], "longitudinal_sound_speed_km_per_s": 6.68, "transverse_sound_speed_km_per_s": 3.92, "mean_sound_speed_km_per_s": 4.34, "debye_temperature_K": 542, "minimum_lattice_thermal_conductivity_W_per_m_K": 1.4}, "structure": {"cell": {"a": 8.164}, "sites": [["Ba", "8c", 0.25, 0.25, 0.25], ["Hf", "4a", 0, 0, 0], ["Ti", "4b", 0.5, 0.5, 0.5], ["O", "24e", 0.2563, 0, 0]], "relaxed_in": "r²SCAN", "starting_structure": "a calculated one from the Alexandria database"}, "ground_state": {"method": "r²SCAN", "program": "dft", "energy_above_hull_meV_per_atom": 5, "magnetic_order": "none"}, "run_times": {"this_property": ["r²SCAN relaxation in a fixed cell for the elastic constants, 2 runs (10 atoms, 5×5×5 k-mesh, 4 steps): 19 to 22 s each on 4 vCPUs (AMD EPYC)."]}}